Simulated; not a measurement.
{"formula": "Al2Sn(BO3)2F2", "space_group": "I4_1/amd", "property": "refractive index and optical absorption", "method": {"name": "r²SCAN by independent particles, moved to HSE06's gap, without excitons, local fields, phonons or spin–orbit coupling", "program": "dft", "known_error": "In our tests on 54 crystals with direct gaps over 1.2 eV, it missed the refractive index measured below the gap by 3% on average, while Abbe numbers were about a quarter too high, and absorption near the edge was often only half the measured."}, "notes": ["Coordinates of k are in the reciprocal axes of the conventional cell.", "The remaining notes are on the crystal's structure and ground state.", "The gap in r²SCAN is typically 20 to 30% too narrow, by our tests."], "values": {"refractive_index_at_long_wavelengths": 1.6, "electronic_permittivity": 2.55, "refractive_index_at_589_nm": 1.62, "refractive_index_at_589_nm_by_polarisation": {"across c": 1.62, "along c": 1.61}, "birefringence_at_long_wavelengths": 0.009, "birefringence_at_589_nm": 0.011, "abbe_number": 38, "onset_of_direct_absorption_at_1_per_μm_eV": 5.57, "onset_above_band_gap_eV": 0.24, "onset_of_direct_absorption_at_10_per_μm_eV": 6.0, "direct_absorption_at_589_nm_per_μm": 0, "efficiency_of_an_ideal_solar_cell_0.5_μm_thick_by_direct_absorption_percent": 0.0}, "structure": {"origin_choice": 2, "cell": {"a": 11.868, "c": 10.301}, "sites": [["Al", "16f", 0.1229, 0, 0], ["Sn", "8e", 0, 0.25, 0.1565], ["B", "16h", 0, 0.0851, 0.7761], ["O", "16h", 0, 0.0138, 0.8801], ["O", "32i", 0.0957, 0.1276, 0.72], ["F", "16g", 0.2294, 0.4794, 0.875]], "relaxed_in": "r²SCAN", "starting_structure": "a measured one from the Crystallography Open Database"}, "ground_state": {"method": "r²SCAN", "program": "dft", "energy_above_hull_meV_per_atom": 0, "magnetic_order": "none"}, "notes_on_the_results": {"notes": ["Every transition is moved up by 0.63 eV, which makes the least direct gap 5.35 eV, as in HSE06. The band gap in HSE06 is 5.33 eV, and without phonons nothing is absorbed between the two.", "The transition across r²SCAN's least direct gap, at the zone-boundary point k = (1, 0, 0), is forbidden or nearly so: its Kane energy 2|p|²/m is under 0.01 eV. The first transition at that point whose mean Kane energy is 1 eV or more lies 0.62 eV higher.", "Some polarisation reaches 1 per μm at 5.51 eV, and at 5.66 eV all of them do, a spread of 0.15 eV. By axis, it is first reached at 5.66 eV across c and 5.51 eV along c.", "Up to 12 eV, the mean ε₂, smoothed, has peaks of 3.8 at 6.4 eV, 4.3 at 6.8 eV and 2.4 at 10.2 eV.", "The onsets share the error of HSE06's gap. In our tests on crystals other than halides to which it gave 4 to 6 eV, HSE06 missed 14 measured band gaps by 0.4 eV on average, nearly always too narrow, and 28 edges of absorption by as much, either way."]}, "run_times": {"this_property": ["HSE06 single point with band energies (52 atoms, 2×2×2 k-mesh, bands at 1 k-point): 34 s on 16 vCPUs (AMD EPYC).", "r²SCAN single point with independent-particle optics, 2 runs (52 atoms, 3×3×3 k-mesh): 20 s (1 k-point for the optics, 97 empty bands) and 4.1 min (155 empty bands) on 16 vCPUs (AMD EPYC).", "Together these used 81 vCPU-minutes."]}}